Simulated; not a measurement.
{"formula": "Ag3NbI2F6", "space_group": "C2/m", "property": "band gap", "method": {"name": "HSE06, without phonons or spin–orbit coupling, but for the values that name the coupling", "program": "dft", "known_error": "In our tests on nine compounds of Cu with an early transition metal, HSE06 was usually too wide, by 0.3 eV on average, and in two such oxides of Ag it was within 0.25."}, "notes": ["The change that spin–orbit coupling makes to the gap is from HSE06 made self-consistent with it.", "Coordinates of k are in the reciprocal axes of the conventional cell."], "values": {"band_gap_eV": 3.34, "gap_type": "direct", "valence_top_at": "Γ", "conduction_bottom_at": "Γ", "least_direct_gap_eV": 3.34, "band_gap_with_spin_orbit_eV": 3.27, "gap_type_with_spin_orbit": "indirect", "least_direct_gap_with_spin_orbit_eV": 3.31}, "structure": {"cell": {"a": 14.215, "b": 7.367, "c": 4.847, "beta": 92.48}, "sites": [["Ag", "2a", 0, 0, 0], ["Ag", "4f", 0.25, 0.25, 0.5], ["Nb", "2d", 0, 0.5, 0.5], ["I", "4i", 0.1884, 0, 0.1261], ["F", "4i", 0.388, 0, 0.7033], ["F", "8j", 0.0544, 0.3149, 0.7315]], "relaxed_in": "r²SCAN", "starting_structure": "a calculated one from the Alexandria database"}, "ground_state": {"method": "r²SCAN", "program": "dft", "energy_above_hull_meV_per_atom": 3, "band_gap_eV": 2.5, "band_gap_with_spin_orbit_eV": 2.45, "magnetic_order": "none"}, "notes_on_the_results": {"notes": ["The valence bands are as high at the zone-boundary point k = (1, 0, −0.5), to within 0.01 eV."]}, "run_times": {"this_property": ["HSE06 single point with band energies, 2 runs (12 atoms): 15 s (18 k-points, bands at 1 k-point) and 29 s (36 k-points, bands at 4 k-points) on 16 vCPUs (Intel Xeon).", "HSE06+SOC single point with band energies (12 atoms, 18 k-points, bands at 1 k-point): 2.2 min on 16 vCPUs (Intel Xeon).", "Together these used 48 vCPU-minutes."]}}